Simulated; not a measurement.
{"formula": "LaPdSnGe", "space_group": "Cmcm", "property": "plasma frequency and Fermi velocity", "method": {"name": "r²SCAN", "program": "The DFT code and BoltzTraP2 26.3.1", "known_error": "In our tests on 28 metals, its plasma frequencies missed the measured ones by 13% in the median and were mostly too high, most of all in the magnets Fe and FeSn, at 1.7 and 2.6 times the measured."}, "notes": ["BoltzTraP2 interpolated the bands from 1283 irreducible k-points. The sums over the Fermi surface are at 300 K, without spin–orbit coupling. The plasma frequency is Drude's, unscreened. All electrons are taken to have one mean free path λ, which isn't calculated. Correlations that make electrons heavier are left out."], "structure": {"cell": {"a": 4.501, "b": 18.257, "c": 4.574}, "sites": [["La", "4c", 0, 0.12, 0.25], ["Pd", "4c", 0, 0.3118, 0.25], ["Sn", "4c", 0, 0.4554, 0.25], ["Ge", "4c", 0, 0.7485, 0.25]], "relaxed_in": "r²SCAN", "starting_structure": "a calculated one from the Open Quantum Materials Database"}, "values": {"plasma_frequency_eV": 4.14, "rms_fermi_velocity_1e5_m_per_s": 6.23, "resistivity_times_mean_free_path_1e-16_ohm_m2": 19.2, "lowest_plasma_frequency_eV": 2.54, "highest_plasma_frequency_eV": 4.82, "resistivity_times_mean_free_path_along_best_axis_1e-16_ohm_m2": 13.8, "resistivity_times_mean_free_path_along_worst_axis_1e-16_ohm_m2": 43.1}, "ground_state": {"method": "r²SCAN", "program": "dft", "energy_above_hull_meV_per_atom": 17, "magnetic_order": "none"}, "notes_on_the_results": {"notes": ["The plasma frequency is 4.82 eV along c, 4.66 along a and 2.54 along b, with a root mean square of 4.14. On their own k-mesh, these sums have 0.40 states per eV and atom at the Fermi level.", "The resistivity times λ is 13.8 × 10⁻¹⁶ Ω m² along c, 16.4 along a and 43.1 along b, with a harmonic mean of 19.2."]}, "run_times": {"this_property": ["r²SCAN single point with band energies (8 atoms, 280 k-points, bands at 79 k-points): 24 s on 4 vCPUs (AMD EPYC).", "r²SCAN single point with band energies, 6 runs (8 atoms, 280 k-points): from 12 s (bands at 192 k-points) to 33 s (bands at 1,283 k-points) on 16 vCPUs (AMD EPYC), summing to 2.0 min.", "BoltzTraP2, band interpolation and Boltzmann transport, 4 runs (8 atoms, 5 bands): from 5 s (79 irreducible k-points) to 11 s (1,283 irreducible k-points) on 4 vCPUs (AMD EPYC), summing to 27 s.", "Together these used 35 vCPU-minutes."]}}